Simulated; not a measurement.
{"formula": "Zn2GaPN4", "space_group": "I-4", "property": "point defect", "of": {"defect": "Si on Ga's site"}, "method": {"name": "DD-RSH-CAM supercell at one k-point, with the atoms held where r²SCAN left them after a search in PBEsol, and corrected for its size", "program": "VASP 6.6.1, with our DFT code for the band gap and the permittivities, and pydefect 0.10.1 for the correction", "known_error": "Seventeen donors' levels were 0.19 eV from measured ones on average, but the six deeper than 0.1 eV were 0.4 off and the worst 1.7."}, "notes": ["Charges from +1 to −1 were calculated, in a supercell of 80 atoms whose images lie 9.6 Å apart. There, at one mean-value k-point, away from Γ, VASP relaxed eight defect structures with PBEsol, and then, with r²SCAN, the best at each charge that the defect held. A relaxation stops, often at its first step in the second functional, once it is predicted to gain under 4 meV more in the first or 8 meV in the second, and that gain is counted. One that runs out of steps may have up to 50 meV left. The size correction (after Kumagai and Oba) uses a static permittivity of 9.9 to 10.0 by axis.", "Only the nearest neighbours are listed, so longer bonds may be left out.", "A shallow level's depth isn't the hybrid's own, since the model takes its mass and permittivity from the study in r²SCAN.", "The remaining notes are on the crystal's structure and ground state.", "The gap in r²SCAN is typically 20 to 30% too narrow, by our tests."], "caution": "The crystal's structure or ground state is in some doubt; see the notes after the results.", "structure": {"cell": {"a": 4.471, "c": 8.479}, "sites": [["Zn", "2a", 0, 0, 0], ["Zn", "2c", 0, 0.5, 0.25], ["Ga", "2b", 0, 0, 0.5], ["P", "2d", 0, 0.5, 0.75], ["N", "8g", 0.2047, 0.7216, 0.6363]], "relaxed_in": "r²SCAN", "starting_structure": "a calculated one from the Alexandria database"}, "values": {"host_band_gap_eV": 4.46, "stable_charges": [1, 0], "transition_levels": [{"charges": "+1/0", "above_valence_band_eV": 4.42, "below_conduction_band_eV": 0.04, "kind": "shallow donor"}]}, "ground_state": {"method": "r²SCAN", "program": "our DFT code", "energy_above_hull_meV_per_atom": 12, "magnetic_order": "none"}, "notes_on_the_results": {"notes": ["VASP then ran DD-RSH-CAM on three of the defect's structures and on the perfect cell, with the atoms held. Those are the states that were stable in r²SCAN or might become so, and the hybrid hasn't tested any other charge. The valence-band top is the perfect cell's highest level, moved by r²SCAN's step from its k-point to the true top, and the gap of 4.5 eV is DD-RSH-CAM's by our DFT code. DD-RSH-CAM's share of exact exchange falls from 100% at short range to 20% at long range, which is the inverse of the crystal's electronic permittivity, and is half way between at 0.3 Å.", "As the Fermi level rises through the gap, the defect's charge goes from +1 to 0. (+1/0) is shallow: no deeper state of its electron was found, and a hydrogen-like model with a calculated band mass of 0.3 free-electron masses binds it by roughly 0.041 eV. No negative state was found to be stable in the gap.", "Counting from the valence-band top, the study from r²SCAN's energies, in HSE06's gap of 3.9 eV, has (+1/0) shallow, about 0.041 eV from the conduction-band bottom by a hydrogen-like model.", "At a charge of +1, it has 4 N at 1.77 Å, where Ga had 4 N at 1.93 Å.", "In DD-RSH-CAM some of the charge is in a band at a charge of 0, so that state is left out.", "At a charge of −1 the extra electrons spread widely from each of the search's usual starting structures that settled in PBEsol, whose conduction band lies too low. So three distorted starting structures were relaxed again at a k-point where that band lies 0.96 eV higher. The lowest structure that kept those electrons localised was relaxed in r²SCAN at the usual k-point, and kept them there too.", "These further numbers aren't settled. A state at a charge of 0 isn't counted, since some of the charge is in a band. If it is counted, then by DD-RSH-CAM's own states, at +1, 0 and −1, (+1/0) lies 0.16 eV inside the conduction band. The energy of so spread an electron depends on the cell. At its one k-point, the perfect crystal's lowest empty level lies 0.76 eV above the conduction-band bottom, and the electron gains up to 0.37 eV by exchange with itself.", "The remaining notes are on the crystal's structure and ground state.", "The crystal lies 12 meV per atom above another structure of this formula, one from our own calculations in space group Pc."]}, "run_times": {"this_property": ["Our DFT code, r²SCAN DFPT permittivity and Born charges with their ground state (8 atoms, 5×5×5 k-mesh, further k-points of its own for the field's response): 16 s on 4 vCPUs (AMD EPYC).", "Our DFT code, RPA@r²SCAN dielectric matrix at one q-point with its ground state (8 atoms, 9 k-points, 761 empty bands, 150 eV screening cutoff): 13 s on 4 vCPUs (AMD EPYC).", "Our DFT code, DD-RSH-CAM single point (8 atoms, 5×5×5 k-mesh): 21 s on 16 vCPUs (AMD EPYC).", "Our DFT code, DD-RSH-CAM's screened stand-in single point with band energies (8 atoms, 5×5×5 k-mesh, bands at 3 k-points): 29 s on 16 vCPUs (AMD EPYC).", "Our DFT code, r²SCAN single point (8 atoms, 5×5×5 k-mesh): 6 s on 4 vCPUs (AMD EPYC).", "Our DFT code, HSE06 single point with band energies (8 atoms, 5×5×5 k-mesh, bands at 3 k-points): 32 s on 16 vCPUs (AMD EPYC).", "Our DFT code, r²SCAN single point with band energies (8 atoms, 245 k-points, bands at 4 k-points): 9 s on 4 vCPUs (AMD EPYC).", "Our DFT code, r²SCAN DFPT Γ-point phonons, permittivity and Born charges with their ground state (8 atoms, 5×5×5 k-mesh, further k-points of its own for the field's response): 9 s on 16 vCPUs (AMD EPYC).", "pydefect, finite-size charge corrections, 10 runs: 2 to 3 s each on 4 vCPUs (AMD EPYC), summing to 23 s.", "Its runs, timed or not, include those on the perfect crystal, and the semilocal search for the defect's structures."]}}